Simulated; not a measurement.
{"formula": "RbPrNb2O7", "space_group": "Imma", "property": "electronic permittivity and Born charges", "method": {"name": "HSE06 perturbation theory, with the ions held, on the structure from r²SCAN", "program": "our DFT code", "known_error": "In our tests of HSE06 on 19 crystals without moments, the electronic permittivity was typically 2% from the measured one, and at worst 35% too low, but no tested crystal had 4f in the core."}, "notes": ["The indices and the reflectance, at normal incidence, hold well below the gap and above the vibrations, and the polarisability is by Clausius and Mossotti's relation. A single permittivity is a mean over directions, and the single index and the reflectance follow from the mean electronic permittivity. The principal indices are listed lowest first, and the birefringence is their spread.", "Tensors have x along a and y in the plane of a and b, and a Born tensor is that of the atom at its site's listed position, with a row for each direction of the field. An element's sites are numbered in the structure's order.", "The remaining notes are on the crystal's structure and ground state.", "Pr is calculated as trivalent, with its 4f electrons held in the core, so their moment and levels are left out. Its PAW file is pslibrary's, regenerated with an added f projector that was set by agreement with VASP.", "Pr's filled 4f level can really lie above the anions' bands, and narrow the gap greatly.", "The gap in r²SCAN is usually too narrow, unless a real 4f level lies inside it."], "caution": "Some of these results are doubtful; see the notes after them.", "structure": {"cell": {"a": 5.463, "b": 22.111, "c": 5.523}, "sites": [["Rb", "4a", 0, 0, 0], ["Pr", "4e", 0, 0.25, 0.0108], ["Nb", "8h", 0, 0.1475, 0.5045], ["O", "4e", 0, 0.25, 0.4362], ["O", "8g", 0.25, 0.1556, 0.25], ["O", "8g", 0.25, 0.6766, 0.25], ["O", "8h", 0, 0.0685, 0.5545]], "relaxed_in": "r²SCAN", "starting_structure": "a calculated one from the Materials Project"}, "values": {"electronic_permittivity": 3.85, "refractive_index": 1.96, "principal_refractive_indices": [1.861, 2.003, 2.02], "birefringence": 0.159, "reflectance_below_the_gap": 0.106, "electronic_polarisability_Å3_per_formula_unit": 19.4, "electronic_permittivity_tensor": [[4.01, 0, 0], [0, 3.46, 0], [0, 0, 4.08]], "born_charges_e": [{"site": "Rb", "mean": 1.43, "tensor": [[1.23, 0, 0], [0, 1.79, -0.25], [0, -0.1, 1.26]]}, {"site": "Pr", "mean": 3.8, "tensor": [[4.12, 0, 0], [0, 2.88, 0], [0, 0, 4.4]]}, {"site": "Nb", "mean": 6.23, "tensor": [[6.88, 0, 0], [0, 4.81, -0.28], [0, -0.05, 7.01]]}, {"site": "O1", "mean": -2.61, "tensor": [[-2.47, 0, 0], [0, -2.66, 0], [0, 0, -2.71]]}, {"site": "O2", "mean": -2.88, "tensor": [[-3.84, 0, 2.23], [0, -1.14, 0], [1.9, 0, -3.65]]}, {"site": "O3", "mean": -2.78, "tensor": [[-3.35, 0, 1.29], [0, -1.37, 0], [1.42, 0, -3.61]]}, {"site": "O4", "mean": -1.88, "tensor": [[-1.13, 0, 0], [0, -3.3, 0.35], [0, 0.54, -1.22]]}]}, "ground_state": {"method": "r²SCAN", "program": "our DFT code", "energy_above_hull_meV_per_atom": 25, "magnetic_order_without_4f_moments": "none"}, "notes_on_the_results": {"notes": ["The structure's stability wasn't tested in HSE06. In r²SCAN a vibration at Γ is imaginary, at 103i cm⁻¹."]}, "run_times": {"this_property": ["Our DFT code, HSE06 single point (22 atoms, 24 k-points): 17 min on 16 vCPUs (AMD EPYC).", "Our DFT code, HSE06 DFPT permittivity and Born charges with their ground state (22 atoms, 24 k-points): 18 min on 32 vCPUs (AMD EPYC).", "Together these used 14 vCPU-hours."]}}